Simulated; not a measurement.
{"formula": "Rb3Bi(AsO4)2", "space_group": "P-3m1", "property": "effective masses", "method": {"name": "r²SCAN without spin–orbit coupling or phonons, as the bare bands' conductivity masses, averaged over each edge's carriers at 300 K", "program": "The DFT code and BoltzTraP2 26.3.1", "known_error": "Without spin–orbit coupling, masses in compounds of Tl, Pb, Bi, Po or At can be far off, and in our tests on two lead chalcogenides were about four times the measured ones or more."}, "notes": ["A carrier's mass is the harmonic mean over directions.", "The distance to the next band is the least at one k-point, among the states within 0.1 eV of the edge.", "Spin–orbit coupling on its heavy atoms can change the masses markedly.", "The remaining notes are on the crystal's structure and ground state.", "With spin–orbit coupling a gap in r²SCAN is usually too narrow, so it needn't be nearer the real one than the gap without."], "values": {"electron_mass_mₑ": 0.47, "electron_masses_by_direction_mₑ": {"in the ab plane": 0.33, "along c": 2.2}, "electron_density_of_states_mass_mₑ": 0.61, "effective_density_of_conduction_states_at_300_K_per_cm3": 1.2e+19, "conduction_bottom_at": "A", "distance_to_the_next_conduction_band_eV": 1.5, "hole_mass_mₑ": 1.4, "hole_masses_by_direction_mₑ": {"in the ab plane": 1.2, "along c": 2.0}, "hole_density_of_states_mass_mₑ": 2.1, "effective_density_of_valence_states_at_300_K_per_cm3": 7.7e+19, "valence_top_at": "H", "distance_to_the_next_valence_band_eV": 0.4}, "structure": {"cell": {"a": 6.001, "c": 7.969}, "sites": [["Rb", "1a", 0, 0, 0], ["Rb", "2d", "1/3", "2/3", 0.2948], ["Bi", "1b", 0, 0, 0.5], ["As", "2d", "1/3", "2/3", 0.7523], ["O", "2d", "1/3", "2/3", 0.9591], ["O", "6i", 0.1798, 0.8202, 0.6744]], "relaxed_in": "r²SCAN", "starting_structure": "a calculated one from the Alexandria database"}, "ground_state": {"method": "r²SCAN", "program": "dft", "energy_above_hull_meV_per_atom": 18, "magnetic_order": "none"}, "notes_on_the_results": {"notes": ["The remaining notes are on the crystal's structure and ground state.", "Without spin–orbit coupling, a wide gap in r²SCAN of an oxide of Bi is typically within about 10% of the measured edge of absorption."]}, "run_times": {"this_property": ["r²SCAN single point with band energies, 2 runs (14 atoms, 36 k-points): 14 s (bands at 38 k-points) and 29 s (bands at 59 k-points) on 4 vCPUs (Intel Xeon).", "r²SCAN single point with band energies, 4 runs (14 atoms, 36 k-points): from 11 s to 22 s (both of those: bands at 320 k-points) on 16 vCPUs, summing to 67 s.", "BoltzTraP2, band interpolation and Boltzmann transport (14 atoms, 4 bands, 495 irreducible k-points): 13 s on 4 vCPUs (Intel Xeon).", "Together these used 22 vCPU-minutes."]}}